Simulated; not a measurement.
{"formula": "BaTiO3", "space_group": "Pm-3m", "property": "refractive index and optical absorption", "method": {"name": "r²SCAN by independent particles, moved to HSE06's gap, without excitons, local fields, phonons or spin–orbit coupling", "program": "dft", "known_error": "In our tests on 54 crystals with direct gaps over 1.2 eV, it missed the refractive index measured below the gap by 3% on average, while Abbe numbers were about a quarter too high, and absorption near the edge was often only half the measured."}, "notes": ["The onsets share the error of HSE06's gap. In our tests on 25 oxides of early transition metals to which it gave 2 to 4 eV, HSE06 missed the measured gap, mostly an edge of absorption, by 0.4 eV on average, and was usually too wide.", "The remaining notes are on the crystal's structure and ground state.", "A measured crystal that otherwise matches it is reported with a distortion to a lower symmetry, which the calculated one lacks.", "The crystal lies 9 meV per atom above another structure of this formula, a measured one (COD 9016624) in space group R3m.", "A real form can lie above another if it is made at high pressure or temperature. DFT can also misrank two forms, as r²SCAN puts rutile above anatase, and hcp Co above bcc.", "The gap in r²SCAN is typically 20 to 30% too narrow, by our tests."], "structure": {"cell": {"a": 3.994}, "sites": [["Ba", "1a", 0, 0, 0], ["Ti", "1b", 0.5, 0.5, 0.5], ["O", "3c", 0, 0.5, 0.5]], "relaxed_in": "r²SCAN", "starting_structure": "a calculated one from the Materials Project"}, "values": {"refractive_index_at_long_wavelengths": 2.31, "electronic_permittivity": 5.33, "refractive_index_at_589_nm": 2.42, "abbe_number": 15, "onset_of_direct_absorption_at_1_per_μm_eV": 3.31, "onset_above_band_gap_eV": 0.09, "onset_of_direct_absorption_at_10_per_μm_eV": 3.77, "direct_absorption_at_589_nm_per_μm": 0, "efficiency_of_an_ideal_solar_cell_0.5_μm_thick_by_direct_absorption_percent": 2.1}, "measured": ["Measured on BaTiO3 (tetragonal perovskite, P4mm): electronic permittivity 5.3 (single crystal, ellipsometry).", "Measured on BaTiO3 (P4mm): electronic permittivity 5.8 (square of refractive index).", "Measured on BaTiO3 (P4mm): electronic permittivity 5.76 (square of refractive index).", "Measured: refractive index 2.42 (cubic, paraelectric phase at the Curie point).", "Measured: refractive index 2.4 (cubic perovskite, single crystal)."], "ground_state": {"method": "r²SCAN", "program": "dft", "energy_above_hull_meV_per_atom": 9, "magnetic_order": "none"}, "notes_on_the_results": {"notes": ["Every transition is moved up by 1.02 eV, which makes the least direct gap 3.30 eV, as in HSE06. The band gap in HSE06 is 3.22 eV, and without phonons nothing is absorbed between the two.", "The transition across r²SCAN's least direct gap, at Γ, is weak: its Kane energy 2|p|²/m is 0.79 eV, as a mean over polarisations. Several states lie at each end, and the Kane energy is summed over those at one end. The first transition at that point whose mean Kane energy is 1 eV or more lies 1.04 eV higher.", "Up to 10 eV, the mean ε₂, smoothed, has peaks of 9.1 at 5.6 eV and 4.0 at 8.7 eV."]}, "run_times": {"this_property": ["HSE06 single point (5 atoms, 128 k-points): 11 s on 16 vCPUs (AMD EPYC).", "r²SCAN single point with independent-particle optics, 2 runs (5 atoms, 256 k-points): 4 s (1 k-point for the optics, 18 empty bands) and 25 s (25 empty bands) on 4 vCPUs.", "Together these used 4.9 vCPU-minutes."]}}